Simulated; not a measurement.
{"formula": "Sr3Ru4O12", "space_group": "I4/mmm", "property": "magnetic ground state among collinear orders", "method": {"name": "r²SCAN", "program": "dft", "known_error": "On oxides and halides that come out as metals without a U in our tests, it told rightly whether a magnet has a net moment or is an antiferromagnet in 25 of 44, and gave moments to 32 of 38 that have no magnetic order. Its competing phases and elements may have used one too. Put on one zero, their energies agreed within 0.13 meV per atom in nine of ten, but about one magnetic run in fifty ended in another state."}, "notes": ["The moments are spins alone, and a site's is that within a sphere whose radius is about 0.4 of its atom's shortest bond. That holds only a third to three quarters of a 4d or 5d ion's spin.", "A label such as O2 counts that element's sites, in the structure's order.", "Without a U, r²SCAN can turn an insulating oxide or halide with moments into a metal.", "r²SCAN can give a metal moments that are too large, or that the real one lacks, and can choose the wrong order."], "caution": "Some of these results are doubtful; see the notes after them.", "structure": {"cell": {"a": 7.796, "c": 7.73}, "sites": [["Sr", "2a", 0, 0, 0], ["Sr", "4c", 0, 0.5, 0], ["Ru", "8f", 0.25, 0.25, 0.25], ["O", "8h", 0.2788, 0.2788, 0], ["O", "16n", 0, 0.2568, 0.2126]], "relaxed_in": "r²SCAN", "starting_structure": "a calculated one from the Alexandria database"}, "values": {"magnetic_order": "ferromagnetic", "kind_of_order_is_decided_in_this_method": true, "net_moment_μB_per_formula_unit": 10.0, "magnetisation_T": 0.5, "site_moments_μB": {"Ru": 1.32, "O2": 0.21, "O1": 0.29}, "spin_polarisation_at_fermi_level_percent": -86, "list_of_orders": [{"order": "parallel spins", "energy_meV_per_magnetic_atom": 0}, {"order": "spins opposed in half of the Ru–Ru pairs at 3.87 Å, none at 3.90 Å and none at 5.51 Å", "energy_meV_per_magnetic_atom": 11.7}, {"order": "spins opposed in half of the Ru–Ru pairs at 3.87 Å, 1/4 at 3.90 Å and half at 5.51 Å", "energy_meV_per_magnetic_atom": 29}, {"order": "spins opposed in none of the Ru–Ru pairs at 3.87 Å, half at 3.90 Å and half at 5.51 Å", "energy_meV_per_magnetic_atom": 34}, {"order": "spins opposed in all of the Ru–Ru pairs at 3.87 Å, all at 3.90 Å and none at 5.51 Å", "energy_meV_per_magnetic_atom": 122}]}, "ground_state": {"method": "r²SCAN", "program": "dft", "energy_above_hull_meV_per_atom": 57}, "notes_on_the_results": {"notes": ["By their coarse meshes of k-points, the list's energies can be several meV off.", "The polarisation is averaged over about 0.1 eV, and is negative since it favours the minority spin.", "The crystal's relaxation began in space group Im-3 with 19 atoms in the primitive cell, and didn't keep that symmetry.", "The pairs that O bridges at over 140° are Ru–O–Ru at 3.87 Å (161°) and 3.90 Å (163°).", "This is the lowest state found from 22 collinear starts. The list's distances and energies, per Ru, are from rougher runs with fewer k-points, on one structure close to the final one. With the two compared states relaxed and with the full k-points, the best other state lies 7.3 meV per Ru higher. The list leaves out further states, from +36 up.", "Parallel spins gain 25 meV per Ru by a distortion that changes the crystal's symmetry, to which an opposed order led, and the comparison allows for that.", "The majority spin has a gap of 0.54 eV, with the Fermi level within 0.05 eV of its lower edge.", "The ground state leaves out spin–orbit coupling, which is strong on Ru, and can change or remove the moments, and with them the order and any gap."]}}